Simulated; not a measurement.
{"defect": "a vacancy of C", "place": "0.2 Å into the 4H-SiC from interface 1, 4H-SiC(1-100) under SiO₂", "stack": "SiO₂ on 4H-SiC(1-100)", "series": ["the C vacancy in a stack of SiO₂ on 4H-SiC(1-100), by its depth at interface 1, 4H-SiC(1-100) under SiO₂"], "model": "The clean cell has 265 atoms and is 12.3 × 10.1 Å in the plane. It repeats 13 Å of 4H-SiC and 12 Å of amorphous SiO₂, with no vacuum. In the plane the 4H-SiC has r²SCAN's lattice constant (a = 3.078 Å). The film is one small, fully bonded network of about 2.2 g/cm³, which stands in for the glass. Interface 1 has seven Si–O, four C–Si and three C–O bonds to the film. Interface 2 has seven Si–O, five C–Si and two C–O bonds to the film. The cell is one of 48 networks that were annealed by switching bonds under a model of springs, with four H atoms on chosen sorts of site. The learned potential PET-MAD relaxed the lowest, and r²SCAN chose among eight for a low energy, a clean gap, a small field in the channel and a usual density. The cell was aged until 47 anneals and pushes with PET-MAD proposed nothing that r²SCAN put 0.01 eV lower. r²SCAN then relaxed its atoms and its period. A real interface has many local structures, and this is only one.", "method": "Plane-wave PAW DFT in our DFT code, with waves that fade out about a cutoff of 510 eV and end at 561, the one k-point (¼, ¼, ¼) and 0.01 eV of Gaussian smearing. The meta-GGA r²SCAN and the screened hybrid HSE06 each relaxed all the atoms, at a fixed lattice. The learned potential PET-MAD, which knows no charge, relaxed 80 starts near this site and proposed 18 forms. Rough neutral single points, and then the relaxed states' orbitals, suggested which charges could be stable with the Fermi level between about -1.6 and 4.7 eV on HSE06's scale below. No charge past ±4 was tried, nor past ±2 in a cell that differs from the clean one only by an O atom or an added H. r²SCAN relaxed the likeliest forms, and some that were built by rule, with the charge +2, +1, 0, −1, −2 or −4. In each charge that it held, it also relaxed any new form among the lowest two that another learned potential found from those forms and 32 or more distortions. That search had two rounds, whose starts and forms are counted together, repeats included. The second had more and other distortions, and handed up to twice as many forms to r²SCAN. HSE06 relaxed the lowest of them and further starts, with the charge +2, +1, 0, −1 or −2. Each charge's lowest state was then solved again, in every functional, with a free spin and a search for lower electronic states. A charge counts only if it stays at the defect. Its periodic images are removed by this study's own solution of Komsa and Pasquarello's model, with a Gaussian charge and a fitted dipole between layers of calculated permittivity, lined up at the far atoms. As a check, HSE06 relaxed each state again in a cell of twice the area, without that search. A layer's band edges are calculated apart, in the same functional on a k-mesh, and lined up by the potential at its inner atoms. They are the bulk material's, and lack a thin layer's confinement, though a monolayer's are those of the lone sheet. A crystal's have r²SCAN's shift from spin–orbit coupling, which nothing else has, and a glass's lie in the tails of its bands. No energy has vibrations or temperature.", "known_errors": "Against 10 measured levels of dangling bonds at Si and SiC under SiO₂, HSE06 was 0.58 eV off on average (28% of the gap). That failed our check, as it did no better between like cases than predicting no change. On Si its +1/0 levels were on average 0.31 eV too low (28%), and its 0/−1 levels 0.13 eV too high (12%). On SiC those of a C adatom over a second-layer C, which may not be the measured centre, were 2.01 eV too high (62%). On the hollow site, which was tried afterwards, its +1/0 level was 0.43 eV too low (13%), and its 0/−1 level 0.92 eV too high (28%). Against 46 measured levels of main-group defects in bulk crystals, placed in the middle of such stacks' channels, HSE06 gave a value for 43, and was 0.13 eV off on average (7% of the gap). That missed our marks, but beat predicting no change between like cases. Against 24 measured levels of transition metals placed likewise, HSE06 was 0.18 eV off on average (13% of the gap). That passed our check. Against 9 measured levels in insulators, which are less surely assigned, HSE06 gave a value for 7, and was 0.54 eV off on average (8% of the insulator's calculated gap), mostly too low. That missed our marks, but beat predicting no change between like cases. Against 36 measured valence offsets at insulators, HSE06 was 0.73 eV off on average (36% of their size), mostly too low. That missed our marks, but beat predicting no change between like cases. HSE06's isotropic hyperfine couplings were a median of 22% from 9 measured ones. That missed our marks, but beat predicting no change between like cases. A 4×4 k-mesh moved r²SCAN's formation energies of seven defects by up to 0.03 eV (about 1%) in a stack on Si that is 12 Å wide, and a Si vacancy's by 0.18 eV (about 5%) in one of 11 Å. The search for forms had one round unless the method says two, and it can miss a lower one, above all in a glass. After one round, a harder search put some charge over 0.1 eV lower in r²SCAN in 18 of 70 random defects, by 0.55 eV on average (19% of those formation energies) and up to 1.3. After two, a third round did so in 8 of 50 others, by 0.47 eV on average (23% of those formation energies) and up to 1.0. A state with fewer than two unpaired electrons had our DFT code's light search for lower electronic states, and its standard one lowered none of 180 such states. In 139 defects, VASP's r²SCAN levels on the same structures differed by 0.02 eV on average (0.8% of the first layer's HSE06 gap).", "notes": ["In HSE06's charge +2, +1, 0, −1 and −2 a neighbouring O has moved into the vacant site and left its own, which makes another defect.", "In HSE06's charge +1, 0, −1 and −2 the defect's rebonding has left C159 short of a bond, about 6 Å away and 0.5 Å into the 4H-SiC from interface 1, 4H-SiC(1-100) under SiO₂. In charge +1 an unpaired electron is centred there. A carrier on such an atom counts as staying at the defect, but the place given and the model of the images don't follow it there. ", "A cell of twice the area moves HSE06's energy of charge −2 by -0.23 eV, so the values aren't converged to better than that.", "At a level outside the gap of 4H-SiC, one of the two charges would in time give its carrier to those bands. It stays at the defect here, since this thin cell's gap is wider or its own atoms hold it."], "conventions": "Edges, levels and orbitals count from each functional's own valence edge of 4H-SiC, where that layer comes nearest to the defect. A formation energy has the Fermi level there, and exchanges atoms with graphite. A solid element has its r²SCAN structure, a dense k-mesh, and no spin unless it's Cr, Mn, Fe, Co or Ni. Atoms keep their numbers in the clean stack. The near atoms' places count from the defect's centre, with z across the layers. Each is at its periodic image nearest that, so a bond may cross the cell's edge. An IAO charge is an atom's charge in our DFT code's intrinsic atomic orbitals. A distortion includes any shift of whole layers against each other, which so small a cell can exaggerate.", "the_site_in_the_clean_stack_in_HSE06": {"atoms": [{"atom": "C155", "bonds_angstrom": ["O 1.456", "Si 1.878", "Si 1.907", "Si 1.916"], "bond_angles_degrees": [96.5, 107.8, 108.5, 110.7, 111.9, 120.6], "iao_charge": -0.59}], "distances_between_its_neighbours_angstrom": [2.5, 2.74, 2.94, 3.06, 3.14, 3.14]}, "band_edges_eV": {"HSE06": {"4H-SiC": {"valence": 0.0, "conduction": 3.13}, "amorphous SiO₂": {"valence": -2.15, "conduction": 5.32}}, "HISS": {"4H-SiC": {"valence": 0.0, "conduction": 3.67}, "amorphous SiO₂": {"valence": -2.48, "conduction": 6.06}}, "TASK": {"4H-SiC": {"valence": 0.0, "conduction": 2.96}, "amorphous SiO₂": {"valence": -1.96, "conduction": 6.54}}, "r²SCAN": {"4H-SiC": {"valence": 0.0, "conduction": 2.6}, "amorphous SiO₂": {"valence": -1.72, "conduction": 4.64}}, "G₀W₀ from HSE06, in the bulk crystal, on HSE06's scale, with no like correction to the defect's levels": {"known_error": "G₀W₀'s edges aren't shown to be better than the hybrids'. It has no vertex terms or vibrations, its gap of Si is 1.41 eV, or 26% over the 1.12 measured at room temperature, and a start from r²SCAN made seven crystals' gaps 6 to 15% narrower.", "4H-SiC": {"valence": -0.68, "conduction": 3.01}}}, "lowest held charges as the Fermi level rises through the gap of 4H-SiC": {"HSE06": ["+1", "0"], "HISS": ["+1", "0"], "TASK": ["+1", "0"], "r²SCAN": ["+1", "0"]}, "charge_transition_levels": [{"charges": "+2/+1", "eV": {"HSE06": -0.27, "HISS": -0.18, "TASK": -0.85, "r²SCAN": -0.84}, "against 4H-SiC": {"under the valence edge": ["HSE06", "HISS", "TASK", "r²SCAN"]}, "in_HSE06": {"both_charges_can_be_the_lowest": true, "mass_weighted_distortion_angstrom_root_u": 4.9, "that without the shift of the whole 4H-SiC against the rest": 4.4, "note": "The two charges differ in their bonds, so the distortion and any relaxation energy include that rebonding, which may have a barrier.", "from the edges of 4H-SiC, eV": {"over_valence": -0.27, "under_conduction": 3.4}, "from the edges of amorphous SiO₂, eV": {"over_valence": 1.88, "under_conduction": 5.59}, "eV in a cell of twice the area": -0.13}}, {"charges": "+1/0", "eV": {"HSE06": 1.49, "HISS": 1.93, "TASK": 1.12, "r²SCAN": 1.14}, "against 4H-SiC": {"in the gap": ["HSE06", "HISS", "TASK", "r²SCAN"]}, "in_HSE06": {"both_charges_can_be_the_lowest": true, "mass_weighted_distortion_angstrom_root_u": 1.5, "from the edges of 4H-SiC, eV": {"over_valence": 1.49, "under_conduction": 1.64}, "from the edges of amorphous SiO₂, eV": {"over_valence": 3.64, "under_conduction": 3.83}, "at the fixed atoms of charge +1": {"vertical_level_eV": 2.15, "relaxation_energy_eV": 0.65}, "eV in a cell of twice the area": 1.57}}, {"charges": "0/−1", "eV": {"HSE06": 3.81, "HISS": 4.28, "TASK": 3.67, "r²SCAN": 3.33}, "against 4H-SiC": {"over the conduction edge": ["HSE06", "HISS", "TASK", "r²SCAN"]}, "in_HSE06": {"both_charges_can_be_the_lowest": false, "mass_weighted_distortion_angstrom_root_u": 2.5, "note": "The two charges differ in their bonds, so the distortion and any relaxation energy include that rebonding, which may have a barrier.", "from the edges of 4H-SiC, eV": {"over_valence": 3.81, "under_conduction": -0.67}, "from the edges of amorphous SiO₂, eV": {"over_valence": 5.96, "under_conduction": 1.51}, "at the fixed atoms of charge −1": {"vertical_level_eV": 2.86, "relaxation_energy_eV": 0.95}, "eV in a cell of twice the area": 3.64}}, {"charges": "0/−2", "eV": {"HSE06": 3.78, "HISS": 4.26, "TASK": 3.53, "r²SCAN": 3.32}, "against 4H-SiC": {"over the conduction edge": ["HSE06", "HISS", "TASK", "r²SCAN"]}, "in_HSE06": {"both_charges_can_be_the_lowest": true, "mass_weighted_distortion_angstrom_root_u": 4.1, "note": "The two charges differ in their bonds, so the distortion and any relaxation energy include that rebonding, which may have a barrier.", "from the edges of 4H-SiC, eV": {"over_valence": 3.78, "under_conduction": -0.65}, "from the edges of amorphous SiO₂, eV": {"over_valence": 5.93, "under_conduction": 1.54}, "eV in a cell of twice the area": 3.61}}, {"charges": "−1/−2", "eV": {"HSE06": 3.76, "HISS": 4.25, "TASK": 3.39, "r²SCAN": 3.31}, "against 4H-SiC": {"over the conduction edge": ["HSE06", "HISS", "TASK", "r²SCAN"]}, "in_HSE06": {"both_charges_can_be_the_lowest": false, "mass_weighted_distortion_angstrom_root_u": 1.7, "from the edges of 4H-SiC, eV": {"over_valence": 3.76, "under_conduction": -0.62}, "from the edges of amorphous SiO₂, eV": {"over_valence": 5.9, "under_conduction": 1.57}, "at the fixed atoms of charge −2": {"vertical_level_eV": 3.09, "relaxation_energy_eV": 0.66}, "eV in a cell of twice the area": 3.57}}], "U = E(q+1) + E(q−1) − 2E(q), in eV, by q": {"+1": {"HSE06": 1.76, "HISS": 2.11, "TASK": 1.97, "r²SCAN": 1.99}, "0": {"HSE06": 2.32, "HISS": 2.35, "TASK": 2.55, "r²SCAN": 2.18}, "−1": {"HSE06": -0.05, "HISS": -0.03, "TASK": -0.28, "r²SCAN": -0.02}}, "charge_states": [{"charge": "+2", "formation_energy_eV": {"HSE06": -3.24, "HISS": -3.82, "r²SCAN": -2.52}, "in_HSE06": {"net_spin_moment_mu_B": 0, "atoms": [{"atom": "O200", "bonds_angstrom": {"Si141": 1.821, "Si153": 1.827, "Si137": 1.866}, "bond_angles_degrees": [114.8, 116.0, 117.4], "iao_charge": -0.79, "iao_charge_in_the_clean_stack": -0.66}, {"atom": "Si141", "bonds_angstrom": {"O200": 1.821, "C124": 1.821, "C156": 1.844, "C143": 1.85}, "bond_angles_degrees": [103.2, 108.3, 109.2, 111.0, 112.2, 112.6], "iao_charge": 1.24, "iao_charge_in_the_clean_stack": 1.06}, {"atom": "Si153", "bonds_angstrom": {"O257": 1.6, "O200": 1.827, "C147": 1.849, "C140": 1.851}, "bond_angles_degrees": [104.6, 106.6, 106.9, 108.8, 112.4, 116.8], "iao_charge": 1.45, "iao_charge_in_the_clean_stack": 1.29}, {"atom": "Si137", "bonds_angstrom": {"C123": 1.855, "C160": 1.861, "O200": 1.866, "C138": 1.873}, "bond_angles_degrees": [98.6, 109.9, 110.4, 110.8, 112.7, 114.2], "iao_charge": 1.23, "iao_charge_in_the_clean_stack": 1.06}, {"atom": "Si180", "bonds_angstrom": {"O211": 1.58, "O230": 1.636, "C156": 1.786, "O225": 1.948}, "bond_angles_degrees": [96.4, 106.2, 110.9, 111.2, 114.3, 117.6], "iao_charge": 1.63, "iao_charge_in_the_clean_stack": 1.63}], "distances_across_the_defect_angstrom": {"O200–Si141": 1.82, "O200–Si153": 1.83, "O200–Si137": 1.87, "Si141–Si153": 3.09, "Si141–Si137": 3.11, "Si153–Si137": 3.15}, "new_bonds_angstrom": {"Si137–O200": 1.87, "Si141–O200": 1.82, "Si153–O200": 1.83, "Si180–O225": 1.95}, "broken_bonds_angstrom": {"Si180–O200": 3.86}, "largest_move_of_a_host_atom_angstrom": {"within 5 Å": 1.71, "beyond": 0.49}, "included_correction_for_periodic_images_eV": 0.55, "near_atoms_angstrom": {"O200": [-0.08, -0.08, -0.24], "Si141": [1.43, 0.63, -0.96], "Si153": [-0.06, -1.89, 0.03], "Si137": [-1.67, 0.67, -0.84], "O257": [0.11, -2.12, 1.61], "C156": [2.94, 0.01, -0.11], "C143": [1.42, 2.48, -0.9], "C124": [1.42, -0.01, -2.67], "C147": [1.45, -2.54, -0.82], "C123": [-1.65, 0.03, -2.58], "C140": [-1.63, -2.5, -0.74], "C138": [-1.61, 2.54, -0.71], "C160": [-3.16, 0.03, 0.08], "O249": [0.07, 2.96, 1.55], "H161": [-3.18, 0.43, 1.1], "Si154": [3.0, -1.89, 0.0], "Si122": [1.44, -1.91, -2.64], "Si180": [3.28, 0.83, 1.43], "O230": [2.68, 2.35, 1.53], "O211": [2.84, 0.1, 2.77], "O225": [5.22, 0.85, 1.25]}}, "change of HSE06's formation energy in a cell of twice the area, eV": -0.1}, {"charge": "+1", "formation_energy_eV": {"HSE06": -3.51, "HISS": -4.0, "r²SCAN": -3.36}, "in_HSE06": {"net_spin_moment_mu_B": 1, "atoms": [{"atom": "O200", "bonds_angstrom": {"Si153": 1.819, "Si141": 1.83, "Si137": 1.846}, "bond_angles_degrees": [115.4, 116.0, 117.4], "iao_charge": -0.79, "iao_charge_in_the_clean_stack": -0.66}, {"atom": "Si141", "bonds_angstrom": {"C124": 1.829, "O200": 1.83, "C156": 1.832, "C143": 1.855}, "bond_angles_degrees": [102.1, 109.8, 110.3, 110.8, 111.2, 112.4], "iao_charge": 1.23, "iao_charge_in_the_clean_stack": 1.06}, {"atom": "Si153", "bonds_angstrom": {"O257": 1.601, "O200": 1.819, "C147": 1.846, "C140": 1.854}, "bond_angles_degrees": [105.0, 106.0, 106.8, 109.8, 112.3, 116.2], "iao_charge": 1.45, "iao_charge_in_the_clean_stack": 1.29}, {"atom": "Si137", "bonds_angstrom": {"C160": 1.844, "O200": 1.846, "C123": 1.859, "C138": 1.874}, "bond_angles_degrees": [99.0, 109.5, 109.8, 111.5, 112.6, 114.0], "iao_charge": 1.23, "iao_charge_in_the_clean_stack": 1.06}, {"atom": "C159", "bonds_angstrom": {"Si157": 1.807, "Si149": 1.827, "Si142": 1.839}, "bond_angles_degrees": [114.2, 115.3, 116.4], "iao_charge": -0.85, "iao_charge_in_the_clean_stack": -0.61}, {"atom": "O225", "bonds_angstrom": {"Si180": 1.636, "Si192": 1.663}, "bond_angles_degrees": [115.0], "iao_charge": -0.9, "iao_charge_in_the_clean_stack": -0.65}, {"atom": "Si180", "bonds_angstrom": {"O211": 1.601, "O225": 1.636, "O230": 1.653, "C156": 1.829}, "bond_angles_degrees": [103.6, 104.6, 104.6, 112.2, 115.4, 116.6], "iao_charge": 1.65, "iao_charge_in_the_clean_stack": 1.63}], "distances_across_the_defect_angstrom": {"O200–Si153": 1.82, "O200–Si141": 1.83, "O200–Si137": 1.85, "Si141–Si153": 3.09, "Si141–Si137": 3.11, "Si153–Si137": 3.13}, "new_bonds_angstrom": {"Si137–O200": 1.85, "Si141–O200": 1.83, "Si153–O200": 1.82, "Si180–O225": 1.64}, "broken_bonds_angstrom": {"C159–O225": 2.54, "Si180–O200": 3.84}, "largest_move_of_a_host_atom_angstrom": {"within 5 Å": 1.73, "beyond": 1.04}, "hirshfeld_spins": {"C159": 0.58}, "hyperfine_couplings_MHz": [{"atom": "C159", "isotope": "C-13", "isotropic": 107.1, "principal_values": [41.0, 41.4, 238.8]}, {"atom": "O225", "isotope": "O-17", "isotropic": -41.5, "principal_values": [-59.6, -32.5, -32.3]}, {"atom": "Si157", "isotope": "Si-29", "isotropic": 32.4, "principal_values": [26.2, 33.9, 37.0]}, {"atom": "Si149", "isotope": "Si-29", "isotropic": 33.8, "principal_values": [32.0, 33.5, 35.9]}], "localised_orbitals": [{"eV": 1.97, "spin": "down", "filling": 0.0, "share_on_the_near_atoms": 0.69, "largest_shares": {"C159": 0.53}}], "included_correction_for_periodic_images_eV": 0.14, "near_atoms_angstrom": {"O200": [-0.06, -0.1, -0.25], "Si141": [1.46, 0.63, -0.95], "Si153": [-0.04, -1.9, 0.02], "Si137": [-1.64, 0.65, -0.85], "O257": [0.1, -2.1, 1.6], "C156": [2.94, 0.02, -0.06], "C143": [1.41, 2.48, -0.9], "C124": [1.44, -0.02, -2.66], "C147": [1.47, -2.54, -0.82], "C123": [-1.62, 0.01, -2.6], "C138": [-1.61, 2.52, -0.72], "C140": [-1.6, -2.52, -0.76], "C160": [-3.12, -0.02, 0.03], "O249": [0.01, 2.98, 1.55], "H161": [-3.2, 0.41, 1.04], "Si154": [3.02, -1.87, 0.02], "Si122": [1.46, -1.92, -2.64], "Si180": [3.19, 0.91, 1.52], "O211": [2.47, 0.17, 2.75], "O230": [2.6, 2.46, 1.56], "Si142": [4.52, 0.62, -0.96], "Si149": [-4.67, 0.59, -0.91], "O225": [4.81, 1.08, 1.62], "Si192": [5.41, 2.48, 0.95], "C159": [6.07, -0.09, -0.26], "Si157": [6.07, -1.88, -0.04]}}, "change of HSE06's formation energy in a cell of twice the area, eV": 0.04, "higher_forms_without_the_electronic_search": {"r²SCAN": [{"eV_higher": 3.67, "net_spin_moment_mu_B": 1, "new_bonds_angstrom": {"Si141–O200": 1.82, "Si153–O200": 1.86}}]}}, {"charge": "0", "formation_energy_eV": {"HSE06": -2.02, "HISS": -2.07, "r²SCAN": -2.22}, "in_HSE06": {"net_spin_moment_mu_B": 0, "atoms": [{"atom": "O200", "bonds_angstrom": {"Si153": 1.811, "Si141": 1.837, "Si137": 1.855}, "bond_angles_degrees": [115.9, 115.9, 117.3], "iao_charge": -0.8, "iao_charge_in_the_clean_stack": -0.66}, {"atom": "Si141", "bonds_angstrom": {"C156": 1.826, "C124": 1.833, "O200": 1.837, "C143": 1.857}, "bond_angles_degrees": [101.6, 110.2, 110.8, 110.9, 111.0, 112.1], "iao_charge": 1.23, "iao_charge_in_the_clean_stack": 1.06}, {"atom": "Si153", "bonds_angstrom": {"O257": 1.605, "O200": 1.811, "C147": 1.844, "C140": 1.853}, "bond_angles_degrees": [105.2, 106.2, 106.9, 109.7, 112.4, 115.7], "iao_charge": 1.44, "iao_charge_in_the_clean_stack": 1.29}, {"atom": "Si137", "bonds_angstrom": {"C160": 1.834, "O200": 1.855, "C123": 1.863, "C138": 1.876}, "bond_angles_degrees": [98.5, 109.7, 110.3, 111.2, 113.0, 113.7], "iao_charge": 1.22, "iao_charge_in_the_clean_stack": 1.06}, {"atom": "C159", "bonds_angstrom": {"Si157": 1.753, "Si149": 1.768, "Si142": 1.786}, "bond_angles_degrees": [112.5, 113.1, 115.0], "iao_charge": -1.23, "iao_charge_in_the_clean_stack": -0.61}, {"atom": "O225", "bonds_angstrom": {"Si180": 1.61, "Si192": 1.662}, "bond_angles_degrees": [116.1], "iao_charge": -0.9, "iao_charge_in_the_clean_stack": -0.65}, {"atom": "Si180", "bonds_angstrom": {"O211": 1.609, "O225": 1.61, "O230": 1.659, "C156": 1.83}, "bond_angles_degrees": [103.3, 104.0, 106.8, 112.6, 114.0, 116.0], "iao_charge": 1.64, "iao_charge_in_the_clean_stack": 1.63}], "distances_across_the_defect_angstrom": {"O200–Si153": 1.81, "O200–Si141": 1.84, "O200–Si137": 1.86, "Si141–Si153": 3.09, "Si141–Si137": 3.13, "Si153–Si137": 3.13}, "new_bonds_angstrom": {"Si137–O200": 1.86, "Si141–O200": 1.84, "Si153–O200": 1.81, "Si180–O225": 1.61}, "broken_bonds_angstrom": {"C159–O225": 2.63, "Si180–O200": 3.82}, "largest_move_of_a_host_atom_angstrom": {"within 5 Å": 1.74, "beyond": 1.16}, "included_correction_for_periodic_images_eV": 0.0, "near_atoms_angstrom": {"O200": [-0.07, -0.11, -0.27], "Si141": [1.47, 0.62, -0.96], "Si153": [-0.05, -1.9, 0.01], "Si137": [-1.66, 0.64, -0.86], "O257": [0.08, -2.11, 1.59], "C156": [2.94, 0.01, -0.06], "C143": [1.4, 2.48, -0.9], "C124": [1.44, -0.02, -2.67], "C147": [1.46, -2.55, -0.83], "C123": [-1.62, 0.0, -2.61], "C138": [-1.62, 2.51, -0.74], "C140": [-1.61, -2.53, -0.77], "C160": [-3.13, -0.03, 0.01], "O249": [-0.01, 2.98, 1.54], "H161": [-3.23, 0.4, 1.01], "Si154": [3.02, -1.87, 0.02], "Si122": [1.46, -1.92, -2.64], "Si180": [3.15, 0.91, 1.52], "O211": [2.39, 0.18, 2.75], "O230": [2.56, 2.46, 1.57], "Si142": [4.58, 0.57, -0.96], "Si149": [-4.73, 0.55, -0.91], "O225": [4.73, 1.09, 1.75], "Si192": [5.45, 2.36, 0.96], "C159": [6.07, -0.06, -0.21], "Si157": [6.07, -1.8, -0.03]}}, "change of HSE06's formation energy in a cell of twice the area, eV": 0.12, "higher_forms_without_the_electronic_search": {"r²SCAN": [{"eV_higher": 3.54, "net_spin_moment_mu_B": 0, "new_bonds_angstrom": {"Si153–O200": 1.71}}]}}, {"charge": "−1", "formation_energy_eV": {"HSE06": 1.79, "HISS": 2.21, "r²SCAN": 1.11}, "in_HSE06": {"net_spin_moment_mu_B": 1, "atoms": [{"atom": "O200", "bonds_angstrom": {"Si153": 1.691, "Si141": 1.707}, "bond_angles_degrees": [123.7], "iao_charge": -0.87, "iao_charge_in_the_clean_stack": -0.66}, {"atom": "Si141", "bonds_angstrom": {"O200": 1.707, "C156": 1.834, "C124": 1.848, "C143": 1.879}, "bond_angles_degrees": [105.4, 107.6, 109.0, 109.6, 109.7, 115.4], "iao_charge": 1.26, "iao_charge_in_the_clean_stack": 1.06}, {"atom": "Si153", "bonds_angstrom": {"O257": 1.616, "O200": 1.691, "C147": 1.851, "C140": 1.876}, "bond_angles_degrees": [105.5, 108.1, 108.9, 110.4, 111.4, 112.2], "iao_charge": 1.47, "iao_charge_in_the_clean_stack": 1.29}, {"atom": "Si137", "bonds_angstrom": {"C160": 1.823, "C138": 1.848, "C123": 1.855}, "bond_angles_degrees": [115.6, 118.6, 120.7], "iao_charge": 0.9, "iao_charge_in_the_clean_stack": 1.06}, {"atom": "C159", "bonds_angstrom": {"Si157": 1.754, "Si149": 1.771, "Si142": 1.777}, "bond_angles_degrees": [111.7, 113.0, 114.9], "iao_charge": -1.24, "iao_charge_in_the_clean_stack": -0.61}, {"atom": "O225", "bonds_angstrom": {"Si180": 1.611, "Si192": 1.664}, "bond_angles_degrees": [115.4], "iao_charge": -0.91, "iao_charge_in_the_clean_stack": -0.65}, {"atom": "Si180", "bonds_angstrom": {"O225": 1.611, "O211": 1.614, "O230": 1.661, "C156": 1.82}, "bond_angles_degrees": [102.5, 103.7, 107.2, 112.5, 113.7, 116.8], "iao_charge": 1.64, "iao_charge_in_the_clean_stack": 1.63}], "distances_across_the_defect_angstrom": {"O200–Si153": 1.69, "O200–Si141": 1.71, "O200–Si137": 2.44, "Si141–Si153": 3.0, "Si141–Si137": 3.4, "Si153–Si137": 3.46}, "new_bonds_angstrom": {"Si141–O200": 1.71, "Si153–O200": 1.69, "Si180–O225": 1.61}, "broken_bonds_angstrom": {"C159–O225": 2.63, "Si180–O200": 3.63}, "largest_move_of_a_host_atom_angstrom": {"within 5 Å": 1.64, "beyond": 1.17}, "hirshfeld_spins": {"Si137": 0.28, "Si135": 0.08, "Si114": 0.06, "Si149": 0.05}, "hyperfine_couplings_MHz": [{"atom": "Si137", "isotope": "Si-29", "isotropic": -94.7, "principal_values": [-197.3, -43.6, -43.1]}, {"atom": "O200", "isotope": "O-17", "isotropic": -62.2, "principal_values": [-68.2, -59.3, -59.0]}, {"atom": "Si149", "isotope": "Si-29", "isotropic": -41.3, "principal_values": [-43.0, -40.6, -40.3]}, {"atom": "Si114", "isotope": "Si-29", "isotropic": -22.4, "principal_values": [-26.7, -20.4, -20.3]}], "localised_orbitals": [{"eV": 3.12, "spin": "up", "filling": 1.0, "share_on_the_near_atoms": 0.49, "largest_shares": {"Si137": 0.26, "Si135": 0.07, "Si114": 0.05, "C138": 0.05}}], "included_correction_for_periodic_images_eV": 0.09, "near_atoms_angstrom": {"O200": [0.12, -0.2, -0.18], "Si141": [1.45, 0.58, -0.92], "Si153": [0.0, -1.88, 0.01], "Si137": [-1.95, 0.8, -0.99], "O257": [0.09, -2.21, 1.59], "C143": [1.4, 2.46, -0.9], "C156": [2.97, 0.01, -0.08], "C124": [1.45, -0.02, -2.67], "C140": [-1.59, -2.51, -0.77], "C147": [1.49, -2.58, -0.84], "C123": [-1.62, 0.01, -2.64], "C138": [-1.63, 2.6, -0.74], "C160": [-3.2, -0.03, 0.04], "O249": [-0.02, 3.0, 1.56], "H161": [-3.26, 0.4, 1.05], "Si154": [3.04, -1.87, 0.01], "Si122": [1.47, -1.92, -2.63], "Si180": [3.15, 0.89, 1.51], "O211": [2.4, 0.16, 2.74], "O230": [2.55, 2.43, 1.58], "Si142": [4.57, 0.57, -0.97], "Si149": [-4.75, 0.57, -0.91], "O225": [4.73, 1.08, 1.77], "Si192": [5.44, 2.34, 0.95], "C159": [6.06, -0.04, -0.2], "Si157": [6.07, -1.78, -0.03]}}, "change of HSE06's formation energy in a cell of twice the area, eV": -0.05, "higher_forms_without_the_electronic_search": {"r²SCAN": [{"eV_higher": 2.76, "net_spin_moment_mu_B": 1, "new_bonds_angstrom": {"Si137–Si141": 2.57, "Si141–O200": 1.78}}, {"eV_higher": 3.32, "net_spin_moment_mu_B": 1, "new_bonds_angstrom": {"Si153–O200": 1.78}}]}}, {"charge": "−2", "formation_energy_eV": {"HSE06": 5.55, "HISS": 6.45, "r²SCAN": 4.41}, "in_HSE06": {"net_spin_moment_mu_B": 0, "atoms": [{"atom": "O200", "bonds_angstrom": {"Si153": 1.666, "Si141": 1.68}, "bond_angles_degrees": [125.8], "iao_charge": -0.89, "iao_charge_in_the_clean_stack": -0.66}, {"atom": "Si141", "bonds_angstrom": {"O200": 1.68, "C156": 1.837, "C124": 1.852, "C143": 1.884}, "bond_angles_degrees": [106.1, 106.9, 108.6, 109.0, 109.2, 116.8], "iao_charge": 1.27, "iao_charge_in_the_clean_stack": 1.06}, {"atom": "Si153", "bonds_angstrom": {"O257": 1.623, "O200": 1.666, "C147": 1.855, "C140": 1.877}, "bond_angles_degrees": [104.9, 107.8, 108.4, 111.2, 111.3, 112.8], "iao_charge": 1.47, "iao_charge_in_the_clean_stack": 1.29}, {"atom": "Si137", "bonds_angstrom": {"C160": 1.835, "C138": 1.862, "C123": 1.871}, "bond_angles_degrees": [116.9, 120.3, 122.6], "iao_charge": 0.7, "iao_charge_in_the_clean_stack": 1.06}, {"atom": "C159", "bonds_angstrom": {"Si157": 1.758, "Si142": 1.774, "Si149": 1.789}, "bond_angles_degrees": [111.0, 112.4, 114.7], "iao_charge": -1.24, "iao_charge_in_the_clean_stack": -0.61}, {"atom": "O225", "bonds_angstrom": {"Si180": 1.61, "Si192": 1.669}, "bond_angles_degrees": [114.5], "iao_charge": -0.91, "iao_charge_in_the_clean_stack": -0.65}, {"atom": "Si180", "bonds_angstrom": {"O225": 1.61, "O211": 1.619, "O230": 1.661, "C156": 1.815}, "bond_angles_degrees": [102.1, 103.5, 107.7, 111.4, 114.3, 117.3], "iao_charge": 1.63, "iao_charge_in_the_clean_stack": 1.63}], "distances_across_the_defect_angstrom": {"O200–Si153": 1.67, "O200–Si141": 1.68, "O200–Si137": 2.76, "Si141–Si153": 2.98, "Si141–Si137": 3.61, "Si153–Si137": 3.68}, "new_bonds_angstrom": {"Si141–O200": 1.68, "Si153–O200": 1.67, "Si180–O225": 1.61}, "broken_bonds_angstrom": {"C159–O225": 2.63, "Si180–O200": 3.56}, "largest_move_of_a_host_atom_angstrom": {"within 5 Å": 1.61, "beyond": 1.2}, "localised_orbitals": [{"eV": 3.3, "spin": "both", "filling": 1.0, "share_on_the_near_atoms": 0.42, "largest_shares": {"Si137": 0.23, "Si135": 0.08, "Si114": 0.07, "C138": 0.05}}], "included_correction_for_periodic_images_eV": 0.33, "near_atoms_angstrom": {"O200": [0.18, -0.22, -0.14], "Si141": [1.44, 0.57, -0.92], "Si153": [0.0, -1.87, 0.0], "Si137": [-2.15, 0.89, -1.12], "O257": [0.08, -2.24, 1.58], "C143": [1.4, 2.45, -0.9], "C156": [2.98, 0.01, -0.08], "C124": [1.45, -0.02, -2.67], "C140": [-1.58, -2.51, -0.77], "C123": [-1.59, -0.02, -2.65], "C147": [1.49, -2.59, -0.84], "C138": [-1.59, 2.62, -0.71], "C160": [-3.21, -0.04, 0.06], "O249": [0.0, 3.02, 1.59], "H161": [-3.24, 0.4, 1.06], "Si154": [3.04, -1.88, 0.0], "Si122": [1.47, -1.92, -2.63], "Si180": [3.14, 0.87, 1.5], "O211": [2.39, 0.15, 2.74], "O230": [2.54, 2.42, 1.59], "Si142": [4.57, 0.57, -0.97], "Si149": [-4.74, 0.59, -0.9], "O225": [4.71, 1.06, 1.8], "Si192": [5.43, 2.31, 0.95], "C159": [6.05, -0.02, -0.18], "Si157": [6.08, -1.77, -0.03]}}, "change of HSE06's formation energy in a cell of twice the area, eV": -0.23, "higher_forms_without_the_electronic_search": {"r²SCAN": [{"eV_higher": 2.33, "net_spin_moment_mu_B": 0, "new_bonds_angstrom": {"Si137–Si141": 2.39, "Si141–Si153": 2.48, "Si141–O200": 1.77}, "broken_bonds_angstrom": {"Si141–C156": 2.29}}]}}], "to_add_to_HSE06's_formation_energies_eV": {"with C from 4H-SiC that is in equilibrium with the element Si": -0.55}, "charges_tried_and_not_held": {"r²SCAN": {"−4": "the charge or a change of bonds went elsewhere in the stack"}}, "agreement_of_the_functionals": {"formation_energies_of_one_sign": "5 of 5"}, "run_times": ["r²SCAN relaxation in our DFT code, 23 runs (264 to 265 atoms): 40 to 733 s each on 16 vCPUs (AMD EPYC, AMD EPYC 9755, Intel Xeon, Intel Xeon 6975P-C).", "search of the defect's forms with the learned potential PET-MAD, 2 runs (264 atoms): 594 to 619 s each on 16 vCPUs (Intel Xeon).", "r²SCAN single point with a search for lower states in our DFT code, 6 runs (264 to 265 atoms): 94 to 365 s each on 16 vCPUs (AMD EPYC, Intel Xeon).", "r²SCAN rough single points on the proposed forms in our DFT code, 3 runs (264 atoms): 19 to 194 s each on 16 vCPUs (AMD EPYC, Intel Xeon).", "relaxations with a learned potential, and not DFT, 9 runs (264 atoms): 4 to 14 s each on one shared H100.", "r²SCAN single point with a search for lower states in our DFT code (264 atoms): 12 s on one H100.", "HSE06 relaxation in our DFT code, 6 runs (264 to 265 atoms): 244 to 1,364 s each on 16 vCPUs (AMD EPYC, Intel Xeon).", "HSE06 single point with a search for lower states in our DFT code (265 atoms): 29 s on one H200.", "HSE06 single point with a search for lower states in our DFT code, 6 runs (264 atoms): 505 to 1,279 s each on 32 vCPUs (AMD EPYC, Intel Xeon).", "HISS single point with a search for lower states in our DFT code, 5 runs (264 to 265 atoms): 42 to 60 s each on one H100.", "HISS single point with a search for lower states in our DFT code (264 atoms): 666 s on 32 vCPUs (Intel Xeon).", "TASK single point with a search for lower states in our DFT code (264 atoms): 11 s on one H100.", "TASK single point with a search for lower states in our DFT code, 5 runs (264 to 265 atoms): 78 to 239 s each on 16 vCPUs (AMD EPYC, Intel Xeon).", "HSE06 single point with a search for lower states in our DFT code, 2 runs (264 atoms): 29 s each on one H100.", "HSE06 relaxation in our DFT code, 5 runs (529 to 530 atoms): 26 to 61 s each on one H100.", "HSE06 relaxation in our DFT code (529 atoms): 1,124 s on 32 vCPUs (Intel Xeon)."]}